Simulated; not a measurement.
{"formula": "Gd2Co7", "space_group": "R-3m", "property": "magnetic moments under pressure", "method": {"name": "r²SCAN, from cells of slightly less and more volume with the shape and atoms relaxed, at 0 K", "program": "dft", "known_error": "In our tests of r²SCAN on three strongly magnetic metals, the net moment's fall with pressure was within 12% of the measured one in two of them, but three times too small in YFe₂, and in 29 crystals whose d ln m/d ln V was 1 or more, another meta-GGA found no magnetic order in half, and typically differed by a factor of two in the rest."}, "notes": ["The remaining notes are on the crystal's structure and ground state.", "r²SCAN puts the magnetic metals Cr, Fe and Co too low in energy beside many of their compounds, so one that has been made can seem unstable, most of all where that element is among its competing phases.", "r²SCAN can give a metal moments that are too large, or that the real one lacks, and can choose the wrong order."], "caution": "Some of these results are doubtful; see the notes after them.", "structure": {"cell": {"a": 5.038, "c": 35.711}, "sites": [["Gd", "6c", 0, 0, 0.3505], ["Gd", "6c", 0, 0, 0.4482], ["Co", "3a", 0, 0, 0], ["Co", "6c", 0, 0, 0.115], ["Co", "6c", 0, 0, 0.2236], ["Co", "9d", 0.5, 0, 0.5], ["Co", "18h", 0.1729, 0.8271, 0.7253]], "relaxed_in": "r²SCAN", "starting_structure": "a measured one from the Crystallography Open Database"}, "values": {"log_moment_slope_with_log_volume": 0.37, "hydrostatic_bulk_modulus_GPa": 127}, "ground_state": {"method": "r²SCAN", "program": "dft", "energy_above_hull_meV_per_atom": 2, "magnetic_order": "ferrimagnetic"}, "notes_on_the_results": {"notes": ["With 2% less and more volume (steps of 0.02 in ln V), and the shape and atoms relaxed, in the same magnetic order, the pressure changes by +2.63 and −2.45 GPa, which is a bulk modulus of 127 GPa. Each 1% of volume changes a by 0.39% and c by 0.23%.", "The integral of the spin density's size, which is 3.27 μB per atom, changes by −0.74% when squeezed and by +0.73% when stretched, so d ln m/d ln V is 0.37. The net moment changes by +0.085 and −0.083 μB per formula unit.", "Its elastic constants didn't settle whether the structure is mechanically stable, and these results are for it with its symmetry kept.", "The remaining notes are on the crystal's structure and ground state.", "Learned potentials relaxed some other structures of this formula and put them higher, and DFT didn't calculate them, so one may still be lower."]}, "run_times": {"this_property": ["r²SCAN relaxation in a fixed cell, 7 runs (18 atoms, 432 k-points, spin-polarised): from 31 s (2 steps) to 2.1 min (5 steps) on 16 vCPUs, summing to 8.3 min."]}}